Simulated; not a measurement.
{"formula": "Rh2Si", "space_group": "Pnma", "property": "relaxed structure and ground state", "method": {"name": "r²SCAN+D4", "program": "dft", "in_general": "The crystal is relaxed with density functional theory in a plane-wave PAW code, using r²SCAN+D4, with spin. That is r²SCAN, a meta-GGA functional, with the D4 correction for dispersion forces. DFT starts from a learned potential's guess (PET-MAD or PET-OMat) where that lies near the starting structure, and from the starting structure too where the guess goes far. A few collinear magnetic orders are tried wherever a moment survives, and the relaxation keeps the starting symmetry unless such an order lowers it. All this is at 0 K, for perfectly ordered crystals, without zero-point energy, spin–orbit coupling or a Hubbard U. D4 adds an attraction between pairs of atoms, whose strength goes by their elements, their numbers of neighbours and their estimated charges, and a term for triples. For many elements the pairs' strength can change abruptly with the number of neighbours, which put steps of up to 40 meV per atom in the energies of their measured crystals as we scaled the cells. Such steps turned up with Be, Na, Mg, K, Ca, Cr, Mn, Fe, Co, Ni, Rb, Sr, Tc, Ru, Pd, In, Sn, Cs, Ba, Eu, Re, Os, Tl and Pb, though seldom with some of them. Smaller ones, of up to about 7 meV per atom, also turned up with some of the other elements, most often Mo and W."}, "values": {"volume_Å3_per_atom": 12.99, "density_g_per_cm3": 9.97, "formation_energy_eV_per_atom": -0.773, "band_gap_eV": 0.0, "magnetic_order": "none"}, "structure": {"cell": {"a": 5.419, "b": 3.912, "c": 7.354}, "sites": [["Rh", "4c", 0.027, 0.25, 0.1972], ["Rh", "4c", 0.1596, 0.25, 0.5696], ["Si", "4c", 0.2218, 0.25, 0.8937]], "relaxed_in": "r²SCAN+D4", "starting_structure": "a calculated one from the Materials Project", "before_relaxation": {"space_group": "Pnma", "cell": {"a": 5.457, "b": 3.926, "c": 7.376}, "sites": [["Rh", "4c", 0.027, 0.25, 0.1964], ["Rh", "4c", 0.159, 0.25, 0.5699], ["Si", "4c", 0.2232, 0.25, 0.8937]]}}, "notes_on_the_results": {"notes": ["Relaxed Rh₂Si: space group Pnma, 12 atoms in the primitive cell, 12.99 Å³ per atom, 9.97 g/cm³", "Neighbours: Rh1 has 5 Si (3 at 2.47 and 2 at 2.79 Å) and 8 Rh at 2.76 to 2.83 Å. Rh2 has 5 Si (4 at 2.39 to 2.43 and 1 at 3.06 Å) and 8 Rh at 2.76 to 2.83 Å. Si has 10 Rh (7 at 2.39 to 2.47 and 3 at 2.79 to 3.06 Å). The shortest Si–Si distance is 3.44 Å.", "Formation energy: −0.773 eV per atom, from fcc Rh (space group Fm-3m) and Si (space group Fd-3m).", "Magnetism: no moments. No lower state came from starting with parallel or opposed spins.", "Band gap (r²SCAN+D4): none, so it is a metal. The density of states at the Fermi level, averaged over about 0.1 eV, is 0.73 per eV per atom."]}, "run_times": {"this_calculation": ["r²SCAN+D4 single point, 10 runs (12 atoms): from 8 s (60 k-points, spin-polarised) to 29 s (560 k-points) on 4 vCPUs (AMD EPYC), summing to 2.8 min.", "r²SCAN+D4 single point (12 atoms, 210 k-points, spin-polarised, light settings): 14 s on 16 vCPUs (Intel Xeon).", "r²SCAN+D4 relaxation (12 atoms, 240 k-points, 7 steps): 8 s on 16 vCPUs (AMD EPYC).", "r²SCAN+D4 single point with band energies (12 atoms, 280 k-points, bands at 250 k-points): 11 s on 16 vCPUs (AMD EPYC).", "Together these used 20 vCPU-minutes."]}}